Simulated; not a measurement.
{"subject": "Diffusion of one In adatom at an A step (with a square microfacet) of Pd(111)", "series": ["Adatoms at an A step (with a square microfacet) of Pd(111), in which the adatom changes", "In adatoms at an A step (with a square microfacet) of metals' close-packed faces, in which the substrate's metal changes"], "substrate": "The cell has Pd₈₀ and one adatom, in 10.96 × 11.30 Å at 90°, and is 24.4 Å high. It was cut from the fcc crystal (a = 3.875 Å in PBEsol), with close-packed rows along x, and its lowest 40 atoms are held. The slab is the vicinal (3 2 2) face, whose straight steps have no kinks and lie only four or five rows apart. The clean slab was relaxed in each semilocal method, also from one random shake, which found nothing lower by over 0.02 eV. No other reconstruction was tried, whatever the real face does.", "method": {"PBEsol": "Plane-wave PAW in the DFT code, with a cutoff of 420 eV (the middle of a smooth one), 3 × 3 k-points centred on Γ, Gaussian smearing of 0.15 eV extrapolated to zero, and a dipole correction. Sites and saddles were run without spin, unless a test of each found a lower magnetic state. Each site and saddle is converged to 0.03 eV/Å on DFT's own forces, and each saddle's DFT curvature along its path is negative or nearly zero, unless a doubt says otherwise. Forces had an SCF tolerance of 1e-6 eV an atom, which is looser than the default. Each energy had the default, and the program's search for lower electronic states. In a magnetic slab that search keeps the order of the slab's moments.", "r²SCAN+rVV10": "Converged in the same way at its own lattice constant (+0.4%), with a cutoff of 450 eV. Its points began at PBEsol's, and it had no search of its own for other sites or paths.", "RPBE": "Converged in the same way at its own lattice constant (+2.7%), with a cutoff of 420 eV. Its points began at PBEsol's, and it had no search of its own for other sites or paths.", "search": "The learned potential PET-MAD-S v1.6.0 and then PET-OMAD-S v1.0.0, corrected to this case's 38 PBEsol points, proposed the structures. From 19 unlike places it found 8 sites and traced 5 paths between sites, and 5 exchanges with one surface atom, of which DFT followed the lowest if it came within about 0.6 eV of the hops. Every energy here is DFT's, but which sites a saddle joins, and the stability of each point in other directions, rest on that corrected potential.", "left_out": "The energies have no zero-point or thermal part, and no spin–orbit coupling. The cell is neutral, and the surface has no defects but those named."}, "known_errors": ["Against 5 measured barriers along steps, r²SCAN+rVV10's median error is 35% (0.27 eV), and against 10 measured Ehrlich–Schwoebel barriers it is 0.15 eV (120% of their mean size), with 0.68 eV the worst. PBEsol's are 39% and 136%, and RPBE's 30% and 98%. Always guessing the median measured value would err by 18% and 0.05 eV (44%), so both miss our marks. It was noticed afterwards that one measured descent probably counts from a trap at the step's brink. Counted so, r²SCAN+rVV10's median error falls to 0.10 eV (85%), which still misses. Real steps have kinks, at which descent can be easier. On flat faces, mostly of metals, r²SCAN+rVV10's barriers have a median error of 26% against 87 measurements, which misses our mark of 20%.", "Against 26 measured adsorption energies of metal atoms, nearly all on metals, r²SCAN+rVV10's median error is 26% (0.53 eV; always guessing the measured median gives 15%), and it binds too strongly in 21. That misses our mark of 10%.", "A harder search from other starts, begun on another potential, was made for 7 random cases of this sort (1 slower one had not ended, and may do worse). It changed none of 27 barriers by over 0.03 eV, and 1 more had a value in only one of the searches. Rearranged structures are only met by chance, and it met one over 0.1 eV below the usual search's lowest in none of those cases.", "In 4 random cases at steps, one more layer with a finer k-mesh and more vacuum changed barriers by a mean of 0.02 eV (4% of their mean size) and at most 0.05 eV, and adsorption energies by a mean of 0.01 eV (1% or less of their mean size) and at most 0.01 eV. It changed one case's Ehrlich–Schwoebel barriers by more, from +0.09 to -0.06 eV by a hop, and from -0.07 to -0.16 by exchange. Wider terraces weren't tried. "], "meanings": "An adsorption energy is from the clean slab and the free atom, and is negative where the atom binds. The terrace's hop runs along the step, between the first and second rows behind the edge's own. A barrier for descending counts from the lowest site at the brink, or from the terrace's if the brink has none. An Ehrlich–Schwoebel barrier is the descent's saddle less that of the terrace's hop. In an exchange the adatom takes the place of an atom of the edge, and pushes it out to the step's foot. Exchange on the terrace and along the foot isn't covered, though on some (100) faces it is the terrace's easier move.", "doubts": ["Some of these results are doubtful; see the notes after them."], "energies_eV": {"barrier for hopping on the terrace": {"PBEsol": 0.095, "r²SCAN+rVV10": 0.093, "RPBE": 0.076}, "barrier for hopping along the step's foot": {"PBEsol": 0.34, "r²SCAN+rVV10": 0.314, "RPBE": 0.268}, "barrier for descending by a hop": {"PBEsol": 0.384, "r²SCAN+rVV10": 0.394, "RPBE": 0.281}, "Ehrlich–Schwoebel barrier, by a hop": {"PBEsol": 0.373, "r²SCAN+rVV10": 0.402, "RPBE": 0.276}, "barrier for descending by exchange": {"PBEsol": 0.479, "r²SCAN+rVV10": 0.423, "RPBE": 0.435}, "Ehrlich–Schwoebel barrier, by exchange": {"PBEsol": 0.468, "r²SCAN+rVV10": 0.43, "RPBE": 0.43}, "energy at the step's foot, from the terrace": {"PBEsol": -0.825, "r²SCAN+rVV10": -0.808, "RPBE": -0.583}, "adsorption energy at the step's foot": {"PBEsol": -4.826, "r²SCAN+rVV10": -4.769, "RPBE": -3.693}}, "agreement_between_methods": ["The barrier for hopping along the step's foot spans 0.072 eV among these 3 methods, or 23% of their mean size.", "The adsorption energy at the step's foot spans 1.133 eV among these 3 methods, or 26% of their mean size.", "Of descent by a hop and descent by exchange, descent by a hop is lower in PBEsol, r²SCAN+rVV10 and RPBE.", "They agree on the sign of each energy that more than one of them gives."], "rates_per_second": {"about": "At 25, 100, 250 and 400 °C, for crossing one copy of that saddle from the site that its barrier counts from, by transition-state theory with no tunnelling or recrossing. Every method takes PBEsol's prefactors, which treat the adatom alone, on a held slab, as a quantum harmonic oscillator. The prefactors haven't been checked against measurements, and an error of 0.1 eV in a barrier changes a rate 49-fold at 25 °C and 5.6-fold at 400 °C.", "hopping on the terrace": {"prefactor": "1.5e12, 1.5e12, 1.5e12, 1.5e12 (from vibrations of 1.8, 1.9 and 4.0 THz at the site, and 2.4 and 4.0 THz across the saddle)", "note": "The barrier is under 3 kT from 25 °C in RPBE, and from 100 °C in PBEsol and r²SCAN+rVV10. The motion is then no longer by separate hops, and the rate is only a scale.", "PBEsol": "3.6e10, 7.6e10, 1.8e11, 2.8e11", "r²SCAN+rVV10": "3.9e10, 8.1e10, 1.8e11, 2.9e11", "RPBE": "7.5e10, 1.4e11, 2.7e11, 3.9e11", "fastest_over_slowest": "2.1, 1.8, 1.5, 1.4"}, "hopping along the step's foot": {"prefactor": "2.9e12, 2.8e12, 2.8e12, 2.8e12 (from vibrations of 2.5, 3.4 and 3.8 THz at the site, and 2.8 and 4.1 THz across the saddle)", "PBEsol": "5.1e6, 7.3e7, 1.5e9, 8.1e9", "r²SCAN+rVV10": "1.4e7, 1.6e8, 2.7e9, 1.3e10", "RPBE": "8.4e7, 6.8e8, 7.4e9, 2.8e10", "fastest_over_slowest": "16, 9.4, 4.9, 3.5"}, "descending by a hop": {"prefactor": "1.4e12, 1.4e12, 1.4e12, 1.4e12 (from vibrations of 1.7, 1.9 and 4.0 THz at the site, and 2.3 and 4.0 THz across the saddle)", "PBEsol": "4.4e5, 8.9e6, 2.7e8, 1.8e9", "r²SCAN+rVV10": "3.0e5, 6.6e6, 2.2e8, 1.5e9", "RPBE": "2.4e7, 2.2e8, 2.7e9, 1.1e10", "fastest_over_slowest": "81, 34, 12, 7"}, "descending by exchange": {"prefactor": "1.5e12, 1.5e12, 1.5e12, 1.5e12 (assumed to be that for hopping on the terrace, so these rates may be tenfold off or more)", "PBEsol": "1.2e4, 4.9e5, 3.5e7, 3.8e8", "r²SCAN+rVV10": "1.0e5, 2.8e6, 1.2e8, 9.9e8", "RPBE": "6.4e4, 1.9e6, 9.4e7, 8.0e8", "fastest_over_slowest": "8.8, 5.7, 3.5, 2.6"}}, "sites_and_saddles_in_PBEsol": {"terrace site": {"nearest_neighbours_A": "1 Pd at 2.64, 2 Pd at 2.65", "distance_beyond_the_edge's_row_A": -3.07, "height_over_the_edge's_row_A": 2.21, "most_displaced_atom_of_the_slab": "Pd, by 0.06 Å", "adatom's_Bader_charge_e": 0.54, "adatom's_Hirshfeld_moment_muB": 0.0, "change_in_the_work_function_eV": -0.4, "atoms_around_the_adatom_A": "In 0.00 0.00 0.00; Pd 0.00 1.17 -2.37; Pd -1.40 -1.19 -1.91; Pd 1.40 -1.19 -1.91; Pd 0.00 -3.47 -1.54; Pd 2.75 1.13 -2.36; Pd -2.75 1.13 -2.36"}, "saddle on the terrace": {"energy_over_the_terrace_site_eV": 0.095, "nearest_neighbours_A": "2 Pd at 2.59, 1 Pd at 3.11", "distance_beyond_the_edge's_row_A": -3.47, "height_over_the_edge's_row_A": 2.23, "most_displaced_atom_of_the_slab": "Pd, by 0.08 Å", "adatom's_Bader_charge_e": 0.54, "adatom's_Hirshfeld_moment_muB": 0.0, "change_in_the_work_function_eV": -0.39, "adatom's_rough_share_of_the_motion_along_the_path": 0.96, "atoms_around_the_adatom_A": "In 0.00 0.00 0.00; Pd -0.69 -1.62 -1.90; Pd 0.73 0.78 -2.36; Pd -2.01 0.73 -2.25; Pd 2.06 -1.53 -1.82; Pd -0.66 3.05 -2.77; Pd -3.42 -1.56 -1.88; Pd 0.71 -3.87 -1.49"}, "site at the brink": {"energy_over_the_terrace_site_eV": 0.084, "nearest_neighbours_A": "2 Pd at 2.64, 1 Pd at 2.67", "distance_beyond_the_edge's_row_A": -1.52, "height_over_the_edge's_row_A": 2.19, "most_displaced_atom_of_the_slab": "Pd, by 0.05 Å", "adatom's_Bader_charge_e": 0.54, "adatom's_Hirshfeld_moment_muB": 0.0, "change_in_the_work_function_eV": -0.42, "atoms_around_the_adatom_A": "In 0.00 0.00 0.00; Pd -1.39 0.38 -2.21; Pd 1.39 0.38 -2.21; Pd 0.00 -1.96 -1.82; Pd 0.00 2.67 -2.65; Pd -2.76 -1.93 -1.83; Pd 2.76 -1.94 -1.83"}, "saddle of the descent by a hop": {"energy_over_the_terrace_site_eV": 0.468, "nearest_neighbours_A": "2 Pd at 2.58", "distance_beyond_the_edge's_row_A": 0.91, "height_over_the_edge's_row_A": 1.99, "most_displaced_atom_of_the_slab": "Pd, by 0.04 Å", "adatom's_Bader_charge_e": 0.53, "adatom's_Hirshfeld_moment_muB": 0.0, "change_in_the_work_function_eV": -0.53, "adatom's_rough_share_of_the_motion_along_the_path": 0.98, "atoms_around_the_adatom_A": "In 0.00 0.00 0.00; Pd 1.40 0.48 -2.11; Pd -1.40 0.48 -2.11; Pd 0.00 2.79 -2.50; Pd 1.37 -1.62 -3.80; Pd -1.37 -1.62 -3.80"}, "saddle of the descent by exchange": {"energy_over_the_terrace_site_eV": 0.563, "nearest_neighbours_A": "1 Pd at 2.53, 1 Pd at 2.55, 1 Pd at 2.74, 1 Pd at 2.81", "distance_beyond_the_edge's_row_A": -0.72, "height_over_the_edge's_row_A": 1.57, "most_displaced_atom_of_the_slab": "Pd, by 1.16 Å, with its neighbours 1 Pd at 2.49, 1 In at 2.53, 1 Pd at 2.57, 1 Pd at 2.76 Å", "adatom's_Bader_charge_e": 0.56, "adatom's_Hirshfeld_moment_muB": 0.0, "change_in_the_work_function_eV": -0.3, "adatom's_rough_share_of_the_motion_along_the_path": 0.33, "atoms_around_the_adatom_A": "In 0.00 0.00 0.00; Pd 0.94 -2.00 -1.22; Pd -1.05 1.40 -1.86; Pd 1.72 1.24 -1.73; Pd -2.29 -0.97 -1.32; Pd 3.30 -0.97 -1.33; Pd -0.94 -0.82 -3.57; Pd 1.73 -0.82 -3.58"}, "site at the step's foot": {"energy_over_the_terrace_site_eV": -0.825, "nearest_neighbours_A": "2 Pd at 2.68, 1 Pd at 2.70, 2 Pd at 2.72", "distance_beyond_the_edge's_row_A": 2.4, "height_over_the_edge's_row_A": 0.06, "most_displaced_atom_of_the_slab": "Pd, by 0.09 Å", "adatom's_Bader_charge_e": 0.6, "adatom's_Hirshfeld_moment_muB": 0.0, "change_in_the_work_function_eV": -0.18, "atoms_around_the_adatom_A": "In 0.00 0.00 0.00; Pd -1.42 0.21 -2.26; Pd 1.42 0.21 -2.26; Pd 0.00 -2.09 -1.71; Pd -1.39 2.29 -0.48; Pd 1.39 2.29 -0.48; Pd 0.00 2.55 -2.79; Pd -2.75 -2.11 -1.79; Pd 2.75 -2.11 -1.79"}, "saddle along the step's foot": {"energy_over_the_terrace_site_eV": -0.485, "nearest_neighbours_A": "1 Pd at 2.58, 1 Pd at 2.73, 2 Pd at 2.77", "distance_beyond_the_edge's_row_A": 2.88, "height_over_the_edge's_row_A": 0.04, "most_displaced_atom_of_the_slab": "Pd, by 0.19 Å", "adatom's_Bader_charge_e": 0.59, "adatom's_Hirshfeld_moment_muB": 0.0, "change_in_the_work_function_eV": -0.21, "adatom's_rough_share_of_the_motion_along_the_path": 0.95, "atoms_around_the_adatom_A": "In 0.00 0.00 0.00; Pd 0.00 0.73 -2.47; Pd 0.00 2.67 -0.55; Pd -1.37 -1.60 -1.79; Pd 1.37 -1.61 -1.79; Pd 2.75 0.69 -2.27; Pd -2.76 0.69 -2.27; Pd 2.74 2.77 -0.60; Pd -2.74 2.77 -0.60; Pd 0.00 -3.93 -1.42"}}, "clean_surface": {"work_function_eV": {"PBEsol": 5.22, "r²SCAN+rVV10": 5.1, "RPBE": 4.89}, "largest_Hirshfeld_moment_of_an_atom_muB": {"PBEsol": 0.0, "r²SCAN+rVV10": 0.48, "RPBE": 0.37}}, "free_atom": {"moment_muB": {"PBEsol": 1.0, "r²SCAN+rVV10": 1.0, "RPBE": 1.0}}, "notes_on_the_results": {"doubts": ["The clean slab is magnetic in r²SCAN+rVV10 (up to 0.48 μB on an atom) and RPBE (up to 0.37 μB on an atom), but not in PBEsol. That magnetism may be an error of the functional, which its values then carry."]}, "run_times": ["r²SCAN+rVV10 relaxation of a bulk metal in the DFT code (1 atoms): 9 s on 8 vCPUs (AMD EPYC).", "r²SCAN+rVV10 relaxation of a clean slab (80 atoms): 2,208 s on 16 vCPUs (AMD EPYC).", "PBEsol relaxation of a bulk metal in the DFT code (1 atoms): 7 s on 8 vCPUs (AMD EPYC).", "PBEsol relaxation of a clean slab, 2 runs (80 atoms): 190 to 697 s each on 16 vCPUs (Intel Xeon).", "search for sites and paths on the learned potential PET-MAD-S v1.6.0 (81 atoms): 254 s on 8 vCPUs (AMD EPYC).", "PBEsol single points that steer the search in the DFT code, 5 runs (81 atoms): 9 to 20 s each on one H100.", "search for sites and paths on the learned potential PET-OMAD-S v1.0.0, corrected to the DFT points so far, 4 runs (81 atoms): 173 to 261 s each on 8 vCPUs (AMD EPYC, Intel Xeon).", "PBEsol points that settle a minimum, and its search for lower states, in the DFT code, 4 runs (81 atoms): 33 to 43 s each on one H100.", "PBEsol points that settle a saddle, and its search for lower states, in the DFT code, 4 runs (81 atoms): 33 to 74 s each on one H100.", "PBEsol single point of a clean slab, with the search for lower states, in the DFT code (80 atoms): 1,566 s on 16 vCPUs (Intel Xeon).", "PBEsol states of a free atom in the DFT code (1 atoms): 49 s on 8 vCPUs (AMD EPYC).", "PBEsol single points for the adatom's vibrations in the DFT code, 6 runs (81 atoms): 18 to 41 s each on one H100.", "r²SCAN+rVV10 single point of a clean slab, with the search for lower states, in the DFT code (80 atoms): 817 s on 16 vCPUs (Intel Xeon 6975P-C).", "r²SCAN+rVV10 states of a free atom in the DFT code (1 atoms): 169 s on 8 vCPUs (AMD EPYC).", "r²SCAN+rVV10 points that settle a minimum, and its search for lower states, in the DFT code, 3 runs (81 atoms): 37 to 62 s each on one H100.", "r²SCAN+rVV10 points that settle a saddle, and its search for lower states, in the DFT code, 4 runs (81 atoms): 38 to 76 s each on one H100.", "RPBE relaxation of a bulk metal in the DFT code (1 atoms): 12 s on 8 vCPUs (AMD EPYC).", "RPBE relaxation of a clean slab, 2 runs (80 atoms): 157 to 721 s each on 16 vCPUs (AMD EPYC 9755).", "RPBE single point of a clean slab, with the search for lower states, in the DFT code (80 atoms): 716 s on 16 vCPUs (AMD EPYC 9755).", "RPBE states of a free atom in the DFT code (1 atoms): 86 s on 8 vCPUs (AMD EPYC).", "RPBE points that settle a minimum, and its search for lower states, in the DFT code, 3 runs (81 atoms): 32 to 38 s each on one H100.", "RPBE points that settle a saddle, and its search for lower states, in the DFT code, 4 runs (81 atoms): 38 to 39 s each on one H100."]}